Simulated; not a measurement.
{"formula": "Sc3Co8Zn", "space_group": "R3m", "property": "magnetic moments under pressure", "method": {"name": "r²SCAN, from cells of slightly less and more volume with the shape and atoms relaxed, at 0 K", "program": "dft", "known_error": "In our tests of r²SCAN on three strongly magnetic metals, the net moment's fall with pressure was within 12% of the measured one in two of them, but three times too small in YFe₂, and in 29 crystals whose d ln m/d ln V was 1 or more, another meta-GGA found no magnetic order in half, and typically differed by a factor of two in the rest."}, "notes": ["The remaining notes are on the crystal's structure and ground state.", "r²SCAN can give a metal moments that are too large, or that the real one lacks, and can choose the wrong order."], "caution": "Some of these results are doubtful; see the notes after them.", "values": {"log_moment_slope_with_log_volume": 0.97, "hydrostatic_bulk_modulus_GPa": 143}, "structure": {"cell": {"a": 4.841, "c": 23.645}, "sites": [["Sc", "3a", 0, 0, 0], ["Sc", "3a", 0, 0, 0.1287], ["Sc", "3a", 0, 0, 0.5094], ["Co", "3a", 0, 0, 0.3148], ["Co", "3a", 0, 0, 0.8162], ["Co", "9b", 0.1671, 0.8329, 0.3981], ["Co", "9b", 0.1642, 0.8358, 0.9004], ["Zn", "3a", 0, 0, 0.6308]], "relaxed_in": "r²SCAN", "starting_structure": "a calculated one from the Open Quantum Materials Database"}, "ground_state": {"method": "r²SCAN", "program": "dft", "energy_above_hull_meV_per_atom": 0, "magnetic_order": "ferromagnetic"}, "notes_on_the_results": {"notes": ["With 2% less and more volume (steps of 0.02 in ln V), and the shape and atoms relaxed, in the same magnetic order, the pressure changes by +2.97 and −2.76 GPa, which is a bulk modulus of 143 GPa. Each 1% of volume changes a by 0.33% and c by 0.33%.", "The integral of the spin density's size, which is 1.39 μB per atom, changes by −2.02% when squeezed and by +1.86% when stretched, so d ln m/d ln V is 0.97. The net moment changes by −0.209 and +0.162 μB per formula unit.", "In this method a strain lowers the structure's energy, so it is mechanically unstable, and these results are for it with its symmetry kept."]}, "run_times": {"this_property": ["r²SCAN relaxation in a fixed cell, 7 runs (12 atoms, 500 k-points, spin-polarised): from 38 s to 84 s (both of those: 3 steps) on 16 vCPUs, summing to 6.1 min."]}}